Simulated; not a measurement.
{"formula": "GdFe3(BO3)4", "space_group": "R32", "property": "the elastic constants, and the bulk, shear and Young's moduli", "method": {"name": "small strains, starting from the crystal as relaxed in PBE+D3", "program": "our DFT code", "run_in": "PBE+D3", "as_run": ["Our DFT code strained the relaxed crystal, in PBE+D3."], "by_quantity": ["bulk modulus: PBE+D3, Hill's mean"], "in_general": "The cell is strained slightly along each independent direction, its atoms are relaxed, and the elastic constants are read from the stresses, in the ground state's own method and magnetic order. The moduli are Hill's means for a dense polycrystal at 0 K. They say how a perfect crystal gives at first, and nothing of when it yields or breaks. Our DFT code, VASP or ABINIT gives the forces and stresses, and our own scripts fit the constants to them. Outside our DFT code they also relax the atoms, and they correct VASP's stress for its cutoff."}, "notes": ["Our DFT code strained the relaxed crystal, in PBE+D3."], "caution": "Some of these results are doubtful; see the notes after them.", "values": {"bulk_modulus_in_GPa": 161, "shear_modulus_in_GPa": 48, "Young's_modulus_in_GPa": 132}, "structure": {"cell": {"a": 9.61, "c": 7.617}, "sites": [["Gd", "3a", 0, 0, 0], ["Fe", "9d", 0.5481, 0, 0], ["B", "3b", 0, 0, 0.5], ["B", "9e", 0.4494, 0, 0.5], ["O", "9e", 0.593, 0, 0.5], ["O", "9e", 0.8561, 0, 0.5], ["O", "18f", 0.0234, 0.2106, 0.1825]], "relaxed_in": "PBE+D3", "starting_structure": "a measured one from the Crystallography Open Database"}, "notes_on_the_results": {"notes": ["Elastic constants in GPa (atoms relaxed under strains of about 1%, x along a and y in the plane of a and b): C₁₁ = 293, C₁₂ = 172, C₁₃ = 98.2, C₃₃ = 191, C₄₄ = 40.0, C₁₄ = 22.6.", "A polycrystal, by Hill's mean: bulk modulus 161 GPa, shear modulus 48.4 GPa, Young's modulus 132 GPa, Poisson's ratio 0.36."], "on_the_method": {"caveats": ["D3's coefficients change steeply with this crystal's size, which may have given it a false cell, energy, modulus or magnetic order."]}}, "run_times": {"this_calculation": ["Our DFT code, PBE+D3 relaxation in a fixed cell for the elastic constants, 5 runs (40 atoms, 50 k-points, spin-polarised): from 20 s (4 steps) to 2.5 min (6 steps) on 16 vCPUs, summing to 5.8 min."]}}